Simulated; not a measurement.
{"material": "monolayer TiS₃ on Rh(111)", "family": "contacts to monolayer semiconductors", "design": {"channel": "TiS3", "contact": "Rh", "face": null}, "system": "monolayer TiS₃ on Rh(111)", "channel": "TiS₃", "contact": "Rh", "contact_structure": "fcc", "contact_face": "(111)", "method": "One unstrained sheet on a slab of the contact, relaxed in r²SCAN+rVV10 by our DFT code, with 0.1 eV of Gaussian smearing, from a structure that the learned potential PET-MAD had chosen and relaxed. The free sheet's HSE06 band edges, with spin–orbit shifts from r²SCAN in VASP, are placed by the electrostatic potential at the sheet's innermost atoms. The values are the cells' weighted mean.", "check_against_measurements": {"summary": "Against published spectra of 18 monolayers on clean conductors (such as those of Bruix et al.), hole barriers were 0.20 eV off (root mean square, and 0.64 at worst), and the change from one channel to another 0.13 eV off, while three monolayer transistors' electron barriers (Xing et al. and Liu et al.) were 0.16 to 0.63 eV under the calculated ones. The change from one contact to another is much less sure: in those spectra it was 0.23 eV off, no better than predicting no change (0.20), and in devices, mostly of thicker flakes that were calculated as one sheet, it was 0.34 eV off against 0.42, a gain that rests on one laboratory's series, with only 5 of 14 large calculated changes measured at half their size or more. One more measured contact gave no result, as its relaxation didn't settle. A later comparison, with one spectrum each of MoSSe, WSSe, PtTe₂, phosphorene, arsenene and PbI₂ (such as that of Sakano et al.), was worse: their hole barriers were 0.38 eV off (0.73 for phosphorene), and a change of channel 0.41 eV, against 0.73 for predicting none. Beyond those, only the dichalcogenides of Mo and W, PtSe₂, InSe and GaSe were compared. The other properties, the metallic compounds and most of the other contacts weren't.", "properties": {"electron barrier": {"bar": "missed, with an error of 0.23 eV in a change of contact in spectra, against 0.20 for predicting no change, though it met the bar in devices and, over all the spectra, for a change of channel", "least_change_taken_as_resolved": "0.45 eV"}, "hole barrier": {"bar": "missed, with an error of 0.23 eV in a change of contact in spectra, against 0.20 for predicting no change, though it met the bar in devices and, over all the spectra, for a change of channel", "least_change_taken_as_resolved": "0.45 eV"}}, "failed": {"a barrier's change between two contacts, against spectra": "an error in a change of 0.23 eV, against a bar of 0.40 and 0.20 for predicting no change, though it beat that against devices"}}, "limits": "This is an ideal, clean and static contact to an undoped sheet, unlike a metal that is evaporated straight onto one. The free sheet's edges are moved rigidly, which leaves out the contact's screening of the gap and the mixing of their states. Barriers read from transistors can be far lower. Only pure Fe, Co and Ni have spin, and no charge density wave is looked for, though a contact's free top layer can relax into one. The sheet can shift one thin slab's work function by up to about 0.3 eV.", "caution": "Some of these results are doubtful; see the notes after them.", "definitions": "The electron barrier is the sheet's conduction edge less the Fermi level, and the hole barrier the Fermi level less its valence edge. The spacing is between the two facing planes of atoms. The work of separation parts the two without letting either relax.", "free_sheet": {"structure": "ZrSe₃ type", "lattice_A": [3.401, 5.006], "ionisation_energy_eV": 5.817, "electron_affinity_eV": 4.702}, "values": {"electron_barrier_eV": 0.202, "hole_barrier_eV": 0.913, "work_function_of_slab_underside_eV": 5.261, "vacuum_level_change_on_adding_sheet_eV": -0.289, "rigid_work_of_separation_J_per_m2": 2.853, "spacing_between_outer_planes_A": 2.158}, "cells": [{"contact_thickness": "4 planes", "contact_strains": [0.0129, -0.0449], "area_A2": 102.15, "weight": 0.5, "values": {"electron_barrier_eV": 0.198, "hole_barrier_eV": 0.918, "work_function_of_slab_underside_eV": 5.233, "vacuum_level_change_on_adding_sheet_eV": -0.265, "rigid_work_of_separation_J_per_m2": 2.869, "spacing_between_outer_planes_A": 2.156}, "largest_force_eV_per_A": 0.021, "structure_from_learned_potential": {"cell_A": [[6.802, 0.0, 0.0], [0.0, 15.018, 0.0], [0.0, 0.0, 28.562]], "symbols": ["Ti", "Ti", "S", "S", "S", "S", "S", "S", "Ti", "Ti", "S", "S", "S", "S", "S", "S", "Ti", "Ti", "S", "S", "S", "S", "S", "S", "Ti", "Ti", "S", "S", "S", "S", "S", "S", "Ti", "Ti", "S", "S", "S", "S", "S", "S", "Ti", "Ti", "S", "S", "S", "S", "S", "S", "Rh", "Rh", "Rh", "Rh", "Rh", "Rh", "Rh", "Rh", "Rh", "Rh", "Rh", "Rh", "Rh", "Rh", "Rh", "Rh", "Rh", "Rh", "Rh", "Rh", "Rh", "Rh", "Rh", "Rh", "Rh", "Rh", "Rh", "Rh", "Rh", "Rh", "Rh", "Rh", "Rh", "Rh", "Rh", "Rh", "Rh", "Rh", "Rh", "Rh", "Rh", "Rh", "Rh", "Rh", "Rh", "Rh", "Rh", "Rh", "Rh", "Rh", "Rh", "Rh", "Rh", "Rh", "Rh", "Rh", "Rh", "Rh", "Rh", "Rh", "Rh", "Rh", "Rh", "Rh", "Rh", "Rh", "Rh", "Rh"], "positions_A": [[0.07, 0.272, 20.028], [1.774, 2.779, 17.473], [0.146, 1.734, 16.014], [1.763, 1.273, 21.54], [-0.188, 4.297, 15.348], [1.63, 4.196, 21.506], [-0.042, 2.803, 19.088], [1.813, 0.32, 18.271], [-0.063, 5.24, 20.038], [1.554, 7.912, 17.169], [-0.36, 6.931, 15.89], [1.625, 6.231, 21.546], [0.668, 9.407, 15.256], [1.721, 9.27, 21.472], [-0.011, 7.77, 19.085], [1.599, 5.226, 18.229], [0.021, 10.246, 19.961], [1.856, 12.976, 17.186], [0.039, 12.053, 15.805], [1.725, 11.303, 21.419], [0.13, 14.272, 15.905], [1.764, 14.253, 21.529], [0.109, 12.848, 19.019], [1.704, 10.303, 18.153], [3.475, 0.258, 20.07], [5.054, 2.788, 17.24], [3.586, 1.335, 15.669], [5.18, 1.256, 21.562], [3.211, 3.912, 15.914], [5.029, 4.26, 21.549], [3.469, 2.727, 19.134], [5.153, 0.347, 18.271], [3.317, 5.233, 20.017], [4.942, 7.695, 17.543], [3.23, 6.626, 15.911], [5.014, 6.294, 21.48], [3.551, 8.77, 15.885], [5.113, 9.251, 21.471], [3.191, 7.726, 19.115], [5.043, 5.23, 18.257], [3.421, 10.244, 19.938], [5.175, 12.994, 17.316], [3.58, 11.632, 15.906], [5.119, 11.286, 21.409], [3.65, 14.152, 15.789], [5.189, 14.237, 21.512], [3.466, 12.808, 19.044], [5.153, 10.21, 18.189], [4.78, 1.719, 13.609], [2.378, 0.904, 13.566], [0.008, -0.112, 13.677], [5.198, 4.417, 13.579], [2.821, 3.544, 13.626], [0.395, 2.567, 13.896], [5.661, 7.041, 13.666], [3.239, 6.21, 13.645], [0.852, 5.273, 13.529], [5.992, 9.676, 13.56], [3.631, 8.825, 13.6], [1.24, 7.908, 13.556], [6.415, 12.299, 13.56], [4.002, 11.481, 13.653], [1.643, 10.572, 13.549], [4.378, 14.096, 13.585], [2.003, 13.207, 13.514], [5.335, 0.294, 11.366], [2.934, 14.429, 11.366], [0.534, 13.546, 11.366], [5.735, 2.945, 11.366], [3.334, 2.061, 11.366], [0.934, 1.178, 11.366], [6.135, 5.595, 11.366], [3.734, 4.712, 11.366], [1.334, 3.828, 11.366], [6.535, 8.245, 11.366], [4.135, 7.362, 11.366], [1.734, 6.478, 11.366], [0.133, 10.895, 11.366], [4.535, 10.012, 11.366], [2.134, 9.128, 11.366], [4.935, 12.662, 11.366], [2.534, 11.779, 11.366], [5.868, 13.84, 9.178], [3.468, 12.957, 9.178], [1.067, 12.073, 9.178], [6.269, 1.472, 9.178], [3.868, 0.589, 9.178], [1.467, 14.724, 9.178], [6.669, 4.123, 9.178], [4.268, 3.239, 9.178], [1.867, 2.356, 9.178], [0.267, 6.773, 9.178], [4.668, 5.889, 9.178], [2.267, 5.006, 9.178], [0.667, 9.423, 9.178], [5.068, 8.54, 9.178], [2.668, 7.656, 9.178], [5.468, 11.19, 9.178], [3.068, 10.306, 9.178], [6.402, 12.368, 7.0], [4.001, 11.484, 7.0], [1.6, 10.601, 7.0], [6.802, 15.018, 7.0], [4.401, 14.134, 7.0], [2.001, 13.251, 7.0], [0.4, 2.65, 7.0], [4.802, 1.767, 7.0], [2.401, 0.883, 7.0], [0.8, 5.3, 7.0], [5.202, 4.417, 7.0], [2.801, 3.534, 7.0], [1.2, 7.951, 7.0], [5.602, 7.067, 7.0], [3.201, 6.184, 7.0], [6.002, 9.718, 7.0], [3.601, 8.834, 7.0]]}, "structure_after_dft": {"cell_A": [[6.802, 0.0, 0.0], [0.0, 15.018, 0.0], [0.0, 0.0, 28.562]], "symbols": ["Ti", "Ti", "S", "S", "S", "S", "S", "S", "Ti", "Ti", "S", "S", "S", "S", "S", "S", "Ti", "Ti", "S", "S", "S", "S", "S", "S", "Ti", "Ti", "S", "S", "S", "S", "S", "S", "Ti", "Ti", "S", "S", "S", "S", "S", "S", "Ti", "Ti", "S", "S", "S", "S", "S", "S", "Rh", "Rh", "Rh", "Rh", "Rh", "Rh", "Rh", "Rh", "Rh", "Rh", "Rh", "Rh", "Rh", "Rh", "Rh", "Rh", "Rh", "Rh", "Rh", "Rh", "Rh", "Rh", "Rh", "Rh", "Rh", "Rh", "Rh", "Rh", "Rh", "Rh", "Rh", "Rh", "Rh", "Rh", "Rh", "Rh", "Rh", "Rh", "Rh", "Rh", "Rh", "Rh", "Rh", "Rh", "Rh", "Rh", "Rh", "Rh", "Rh", "Rh", "Rh", "Rh", "Rh", "Rh", "Rh", "Rh", "Rh", "Rh", "Rh", "Rh", "Rh", "Rh", "Rh", "Rh", "Rh", "Rh", "Rh", "Rh"], "positions_A": [[0.059, 0.282, 19.984], [1.754, 2.785, 17.446], [0.141, 1.708, 16.016], [1.763, 1.286, 21.504], [-0.205, 4.263, 15.317], [1.601, 4.208, 21.458], [-0.065, 2.813, 19.062], [1.812, 0.314, 18.243], [-0.093, 5.253, 19.993], [1.527, 7.9, 17.097], [-0.378, 6.905, 15.899], [1.6, 6.245, 21.502], [0.675, 9.425, 15.241], [1.725, 9.278, 21.418], [-0.014, 7.786, 19.057], [1.566, 5.228, 18.19], [0.016, 10.271, 19.917], [1.83, 12.972, 17.173], [-0.01, 12.043, 15.821], [1.714, 11.314, 21.393], [0.094, 14.266, 15.883], [1.747, 14.264, 21.502], [0.088, 12.853, 18.99], [1.69, 10.311, 18.122], [3.466, 0.261, 20.042], [5.048, 2.783, 17.197], [3.554, 1.316, 15.649], [5.192, 1.271, 21.524], [3.188, 3.953, 15.929], [4.986, 4.274, 21.505], [3.447, 2.726, 19.104], [5.135, 0.34, 18.244], [3.287, 5.232, 19.957], [4.95, 7.718, 17.539], [3.224, 6.613, 15.894], [4.979, 6.31, 21.428], [3.566, 8.77, 15.873], [5.11, 9.264, 21.422], [3.173, 7.73, 19.064], [5.025, 5.232, 18.216], [3.406, 10.261, 19.887], [5.126, 12.989, 17.309], [3.537, 11.611, 15.905], [5.101, 11.3, 21.376], [3.617, 14.152, 15.772], [5.184, 14.249, 21.486], [3.44, 12.808, 19.033], [5.144, 10.232, 18.151], [4.783, 1.72, 13.632], [2.384, 0.907, 13.57], [0.026, -0.115, 13.654], [5.202, 4.421, 13.563], [2.837, 3.546, 13.652], [0.398, 2.55, 13.87], [5.659, 7.041, 13.675], [3.229, 6.205, 13.63], [0.848, 5.274, 13.535], [6.004, 9.689, 13.556], [3.65, 8.816, 13.595], [1.236, 7.913, 13.589], [6.43, 12.304, 13.572], [4.007, 11.467, 13.637], [1.643, 10.57, 13.549], [4.389, 14.093, 13.563], [2.018, 13.199, 13.547], [5.335, 0.294, 11.382], [2.934, 14.429, 11.382], [0.534, 13.546, 11.382], [5.735, 2.945, 11.382], [3.334, 2.061, 11.382], [0.934, 1.178, 11.382], [6.135, 5.595, 11.382], [3.734, 4.712, 11.382], [1.334, 3.828, 11.382], [6.535, 8.245, 11.382], [4.135, 7.362, 11.382], [1.734, 6.478, 11.382], [0.133, 10.895, 11.382], [4.535, 10.012, 11.382], [2.134, 9.128, 11.382], [4.935, 12.662, 11.382], [2.534, 11.779, 11.382], [5.868, 13.84, 9.201], [3.468, 12.957, 9.201], [1.067, 12.073, 9.201], [6.269, 1.472, 9.201], [3.868, 0.589, 9.201], [1.467, 14.724, 9.201], [6.669, 4.123, 9.201], [4.268, 3.239, 9.201], [1.867, 2.356, 9.201], [0.267, 6.773, 9.201], [4.668, 5.889, 9.201], [2.267, 5.006, 9.201], [0.667, 9.423, 9.201], [5.068, 8.54, 9.201], [2.668, 7.656, 9.201], [5.468, 11.19, 9.201], [3.068, 10.306, 9.201], [6.402, 12.368, 7.029], [4.001, 11.484, 7.029], [1.6, 10.601, 7.029], [6.802, 15.018, 7.029], [4.401, 14.134, 7.029], [2.001, 13.251, 7.029], [0.4, 2.65, 7.029], [4.802, 1.767, 7.029], [2.401, 0.883, 7.029], [0.8, 5.3, 7.029], [5.202, 4.417, 7.029], [2.801, 3.534, 7.029], [1.2, 7.951, 7.029], [5.602, 7.067, 7.029], [3.201, 6.184, 7.029], [6.002, 9.718, 7.029], [3.601, 8.834, 7.029]]}}, {"contact_thickness": "5 planes", "contact_strains": [0.0129, -0.0449], "area_A2": 102.15, "weight": 0.5, "values": {"electron_barrier_eV": 0.206, "hole_barrier_eV": 0.909, "work_function_of_slab_underside_eV": 5.289, "vacuum_level_change_on_adding_sheet_eV": -0.313, "rigid_work_of_separation_J_per_m2": 2.837, "spacing_between_outer_planes_A": 2.16}, "largest_force_eV_per_A": 0.025, "structure_from_learned_potential": {"cell_A": [[6.802, 0.0, 0.0], [0.0, 15.018, 0.0], [0.0, 0.0, 30.788]], "symbols": ["Ti", "Ti", "S", "S", "S", "S", "S", "S", "Ti", "Ti", "S", "S", "S", "S", "S", "S", "Ti", "Ti", "S", "S", "S", "S", "S", "S", "Ti", "Ti", "S", "S", "S", "S", "S", "S", "Ti", "Ti", "S", "S", "S", "S", "S", "S", "Ti", "Ti", "S", "S", "S", "S", "S", "S", "Rh", "Rh", "Rh", "Rh", "Rh", "Rh", "Rh", "Rh", "Rh", "Rh", "Rh", "Rh", "Rh", "Rh", "Rh", "Rh", "Rh", "Rh", "Rh", "Rh", "Rh", "Rh", "Rh", "Rh", "Rh", "Rh", "Rh", "Rh", "Rh", "Rh", "Rh", "Rh", "Rh", "Rh", "Rh", "Rh", "Rh", "Rh", "Rh", "Rh", "Rh", "Rh", "Rh", "Rh", "Rh", "Rh", "Rh", "Rh", "Rh", "Rh", "Rh", "Rh", "Rh", "Rh", "Rh", "Rh", "Rh", "Rh", "Rh", "Rh", "Rh", "Rh", "Rh", "Rh", "Rh", "Rh", "Rh", "Rh", "Rh", "Rh", "Rh", "Rh", "Rh", "Rh", "Rh", "Rh", "Rh", "Rh", "Rh", "Rh", "Rh", "Rh", "Rh", "Rh", "Rh"], "positions_A": [[0.071, 0.275, 22.251], [1.772, 2.786, 19.706], [0.15, 1.742, 18.24], [1.763, 1.276, 23.764], [-0.195, 4.302, 17.568], [1.63, 4.199, 23.732], [-0.045, 2.806, 21.316], [1.815, 0.326, 20.495], [-0.063, 5.243, 22.264], [1.552, 7.915, 19.391], [-0.362, 6.935, 18.111], [1.625, 6.234, 23.771], [0.668, 9.412, 17.478], [1.721, 9.272, 23.694], [-0.012, 7.772, 21.307], [1.598, 5.229, 20.456], [0.022, 10.248, 22.183], [1.857, 12.982, 19.407], [0.04, 12.061, 18.026], [1.726, 11.306, 23.64], [0.133, 14.284, 18.127], [1.764, 14.256, 23.753], [0.111, 12.853, 21.241], [1.704, 10.306, 20.375], [3.476, 0.26, 22.295], [5.053, 2.792, 19.464], [3.594, 1.334, 17.884], [5.181, 1.257, 23.788], [3.205, 3.912, 18.14], [5.029, 4.265, 23.776], [3.47, 2.73, 21.361], [5.153, 0.351, 20.495], [3.317, 5.237, 22.243], [4.941, 7.696, 19.766], [3.228, 6.624, 18.133], [5.014, 6.3, 23.705], [3.55, 8.771, 18.108], [5.113, 9.254, 23.693], [3.189, 7.728, 21.337], [5.042, 5.233, 20.481], [3.422, 10.246, 22.159], [5.177, 12.998, 19.54], [3.581, 11.635, 18.129], [5.12, 11.288, 23.63], [3.654, 14.152, 18.009], [5.19, 14.238, 23.735], [3.466, 12.811, 21.266], [5.154, 10.213, 20.41], [4.78, 1.722, 15.828], [2.376, 0.91, 15.787], [0.007, -0.109, 15.9], [5.197, 4.419, 15.794], [2.818, 3.548, 15.852], [0.393, 2.569, 16.122], [5.659, 7.045, 15.888], [3.237, 6.213, 15.869], [0.85, 5.276, 15.75], [5.991, 9.68, 15.781], [3.63, 8.828, 15.826], [1.239, 7.911, 15.778], [6.414, 12.302, 15.782], [4.002, 11.484, 15.878], [1.643, 10.574, 15.769], [4.378, 14.098, 15.806], [2.003, 13.209, 15.734], [5.335, 0.294, 13.594], [2.934, 14.429, 13.594], [0.534, 13.546, 13.594], [5.735, 2.945, 13.594], [3.334, 2.061, 13.594], [0.934, 1.178, 13.594], [6.135, 5.595, 13.594], [3.734, 4.712, 13.594], [1.334, 3.828, 13.594], [6.535, 8.245, 13.594], [4.135, 7.362, 13.594], [1.734, 6.478, 13.594], [0.133, 10.895, 13.594], [4.535, 10.012, 13.594], [2.134, 9.128, 13.594], [4.935, 12.662, 13.594], [2.534, 11.779, 13.594], [5.868, 13.84, 11.375], [3.468, 12.957, 11.375], [1.067, 12.073, 11.375], [6.269, 1.472, 11.375], [3.868, 0.589, 11.375], [1.467, 14.724, 11.375], [6.669, 4.123, 11.375], [4.268, 3.239, 11.375], [1.867, 2.356, 11.375], [0.267, 6.773, 11.375], [4.668, 5.889, 11.375], [2.267, 5.006, 11.375], [0.667, 9.423, 11.375], [5.068, 8.54, 11.375], [2.668, 7.656, 11.375], [5.468, 11.19, 11.375], [3.068, 10.306, 11.375], [6.402, 12.368, 9.178], [4.001, 11.484, 9.178], [1.6, 10.601, 9.178], [6.802, 15.018, 9.178], [4.401, 14.134, 9.178], [2.001, 13.251, 9.178], [0.4, 2.65, 9.178], [4.802, 1.767, 9.178], [2.401, 0.883, 9.178], [0.8, 5.3, 9.178], [5.202, 4.417, 9.178], [2.801, 3.534, 9.178], [1.2, 7.951, 9.178], [5.602, 7.067, 9.178], [3.201, 6.184, 9.178], [6.002, 9.718, 9.178], [3.601, 8.834, 9.178], [0.133, 10.895, 7.0], [4.535, 10.012, 7.0], [2.134, 9.128, 7.0], [0.534, 13.546, 7.0], [4.935, 12.662, 7.0], [2.534, 11.779, 7.0], [0.934, 1.178, 7.0], [5.335, 0.294, 7.0], [2.934, 14.429, 7.0], [1.334, 3.828, 7.0], [5.735, 2.945, 7.0], [3.334, 2.061, 7.0], [1.734, 6.478, 7.0], [6.135, 5.595, 7.0], [3.734, 4.712, 7.0], [6.535, 8.245, 7.0], [4.135, 7.362, 7.0]]}, "structure_after_dft": {"cell_A": [[6.802, 0.0, 0.0], [0.0, 15.018, 0.0], [0.0, 0.0, 30.788]], "symbols": ["Ti", "Ti", "S", "S", "S", "S", "S", "S", "Ti", "Ti", "S", "S", "S", "S", "S", "S", "Ti", "Ti", "S", "S", "S", "S", "S", "S", "Ti", "Ti", "S", "S", "S", "S", "S", "S", "Ti", "Ti", "S", "S", "S", "S", "S", "S", "Ti", "Ti", "S", "S", "S", "S", "S", "S", "Rh", "Rh", "Rh", "Rh", "Rh", "Rh", "Rh", "Rh", "Rh", "Rh", "Rh", "Rh", "Rh", "Rh", "Rh", "Rh", "Rh", "Rh", "Rh", "Rh", "Rh", "Rh", "Rh", "Rh", "Rh", "Rh", "Rh", "Rh", "Rh", "Rh", "Rh", "Rh", "Rh", "Rh", "Rh", "Rh", "Rh", "Rh", "Rh", "Rh", "Rh", "Rh", "Rh", "Rh", "Rh", "Rh", "Rh", "Rh", "Rh", "Rh", "Rh", "Rh", "Rh", "Rh", "Rh", "Rh", "Rh", "Rh", "Rh", "Rh", "Rh", "Rh", "Rh", "Rh", "Rh", "Rh", "Rh", "Rh", "Rh", "Rh", "Rh", "Rh", "Rh", "Rh", "Rh", "Rh", "Rh", "Rh", "Rh", "Rh", "Rh", "Rh", "Rh", "Rh", "Rh"], "positions_A": [[0.052, 0.291, 22.206], [1.753, 2.781, 19.647], [0.124, 1.702, 18.227], [1.755, 1.297, 23.725], [-0.201, 4.274, 17.54], [1.596, 4.215, 23.674], [-0.066, 2.819, 21.273], [1.803, 0.319, 20.463], [-0.097, 5.26, 22.207], [1.518, 7.913, 19.311], [-0.387, 6.912, 18.12], [1.594, 6.252, 23.717], [0.669, 9.429, 17.457], [1.719, 9.287, 23.641], [-0.019, 7.796, 21.276], [1.563, 5.233, 20.404], [0.01, 10.282, 22.14], [1.822, 12.976, 19.394], [-0.014, 12.039, 18.047], [1.708, 11.323, 23.617], [0.086, 14.263, 18.111], [1.74, 14.275, 23.723], [0.08, 12.861, 21.215], [1.684, 10.322, 20.344], [3.459, 0.271, 22.262], [5.045, 2.788, 19.414], [3.535, 1.332, 17.888], [5.184, 1.283, 23.744], [3.192, 3.96, 18.142], [4.982, 4.28, 23.719], [3.439, 2.734, 21.316], [5.128, 0.346, 20.466], [3.281, 5.24, 22.172], [4.944, 7.73, 19.762], [3.217, 6.624, 18.117], [4.974, 6.315, 23.644], [3.558, 8.783, 18.094], [5.104, 9.273, 23.642], [3.166, 7.739, 21.281], [5.02, 5.241, 20.434], [3.4, 10.272, 22.109], [5.119, 12.992, 19.531], [3.53, 11.619, 18.126], [5.094, 11.308, 23.602], [3.606, 14.163, 17.996], [5.176, 14.261, 23.708], [3.433, 12.817, 21.256], [5.139, 10.245, 20.373], [4.776, 1.734, 15.844], [2.378, 0.915, 15.782], [0.02, -0.11, 15.883], [5.195, 4.436, 15.785], [2.829, 3.554, 15.871], [0.391, 2.561, 16.091], [5.653, 7.051, 15.89], [3.223, 6.217, 15.857], [0.843, 5.282, 15.738], [5.996, 9.697, 15.773], [3.644, 8.83, 15.815], [1.232, 7.912, 15.811], [6.425, 12.31, 15.797], [4.001, 11.477, 15.855], [1.64, 10.581, 15.765], [4.385, 14.104, 15.786], [2.014, 13.212, 15.753], [5.335, 0.294, 13.603], [2.934, 14.429, 13.603], [0.534, 13.546, 13.603], [5.735, 2.945, 13.603], [3.334, 2.061, 13.603], [0.934, 1.178, 13.603], [6.135, 5.595, 13.603], [3.734, 4.712, 13.603], [1.334, 3.828, 13.603], [6.535, 8.245, 13.603], [4.135, 7.362, 13.603], [1.734, 6.478, 13.603], [0.133, 10.895, 13.603], [4.535, 10.012, 13.603], [2.134, 9.128, 13.603], [4.935, 12.662, 13.603], [2.534, 11.779, 13.603], [5.868, 13.84, 11.396], [3.468, 12.957, 11.396], [1.067, 12.073, 11.396], [6.269, 1.472, 11.396], [3.868, 0.589, 11.396], [1.467, 14.724, 11.396], [6.669, 4.123, 11.396], [4.268, 3.239, 11.396], [1.867, 2.356, 11.396], [0.267, 6.773, 11.396], [4.668, 5.889, 11.396], [2.267, 5.006, 11.396], [0.667, 9.423, 11.396], [5.068, 8.54, 11.396], [2.668, 7.656, 11.396], [5.468, 11.19, 11.396], [3.068, 10.306, 11.396], [6.402, 12.368, 9.205], [4.001, 11.484, 9.205], [1.6, 10.601, 9.205], [6.802, 15.018, 9.205], [4.401, 14.134, 9.205], [2.001, 13.251, 9.205], [0.4, 2.65, 9.205], [4.802, 1.767, 9.205], [2.401, 0.883, 9.205], [0.8, 5.3, 9.205], [5.202, 4.417, 9.205], [2.801, 3.534, 9.205], [1.2, 7.951, 9.205], [5.602, 7.067, 9.205], [3.201, 6.184, 9.205], [6.002, 9.718, 9.205], [3.601, 8.834, 9.205], [0.133, 10.895, 7.031], [4.535, 10.012, 7.031], [2.134, 9.128, 7.031], [0.534, 13.546, 7.031], [4.935, 12.662, 7.031], [2.534, 11.779, 7.031], [0.934, 1.178, 7.031], [5.335, 0.294, 7.031], [2.934, 14.429, 7.031], [1.334, 3.828, 7.031], [5.735, 2.945, 7.031], [3.334, 2.061, 7.031], [1.734, 6.478, 7.031], [6.135, 5.595, 7.031], [3.734, 4.712, 7.031], [6.535, 8.245, 7.031], [4.135, 7.362, 7.031]]}}], "notes_on_the_results": {"notes": ["in the first cell, the atoms of the sheet's lowest plane lie from 1.63 to 2.40 Å over the contact's top plane, and the barriers are means over places that differ by up to 0.25 eV", "in the second cell, the atoms of the sheet's lowest plane lie from 1.63 to 2.40 Å over the contact's top plane, and the barriers are means over places that differ by up to 0.25 eV", "in the slab's own method the sheet's conduction edge lies at −0.17 eV from the Fermi level, so with 0.1 eV of smearing electrons enter that band and hold the Fermi level there; the electron barrier uses HSE06's edge with its spin–orbit shift, which lies at +0.37 eV from that one", "a bond in the sheet has changed by over 10%, so the barriers only say where the free sheet's edges would lie"]}, "run_times": ["starting structure from the learned potential PET-MAD, 2 runs (116 to 133 atoms): 158 to 179 s each on 16 vCPUs (AMD EPYC).", "r²SCAN+rVV10 relaxation in our DFT code, 2 runs (116 to 133 atoms): 558 to 706 s each on 60 vCPUs (AMD EPYC, Intel Xeon).", "r²SCAN+rVV10 single point in our DFT code, 2 runs (116 to 133 atoms): 196 to 268 s each on 60 vCPUs (AMD EPYC, Intel Xeon).", "r²SCAN+rVV10 single points on the whole and its two parts in our DFT code, 2 runs (116 to 133 atoms): 280 to 616 s each on 60 vCPUs (AMD EPYC, Intel Xeon)."]}